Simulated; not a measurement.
{"formula": "PbOsO3", "space_group": "Fd-3m", "property": "dilute substitutional solute", "of": {"solute": "V"}, "method": {"name": "r²SCAN supercell, relaxed in a fixed cell and corrected for its strain", "program": "dft", "known_error": "In pure non-magnetic metals, plain r²SCAN missed 22 measured heats of solution by 0.13 eV on average and up to 0.5, 32 changes of volume by 0.6 Å³ and up to 3.8, with transition metals' the worst, and 18 bindings with a vacancy by 0.07 eV and up to 0.2, and all three heats at saturation were 0.3 to 0.7 eV too high; no compound was checked; no magnet was checked in this functional."}, "notes": ["One atom of V took the place of one of Os or Pb or O in an antiferromagnetic supercell of 80 atoms that repeats every 10.3 Å, and the atoms were relaxed in the fixed cell. Each of five unlike sites was calculated.", "The values leave out spin–orbit coupling.", "The remaining notes are on the crystal's structure and ground state.", "Without a U, r²SCAN can turn an insulating oxide or halide with moments into a metal.", "The magnetic orders were compared without spin–orbit coupling, which is strong on Os, and can change which is lowest.", "r²SCAN can give a metal moments that are too large, or that the real one lacks, and can choose the wrong order."], "caution": "Some of these results are doubtful; see the notes after them.", "structure": {"origin_choice": 2, "cell": {"a": 10.342}, "sites": [["Pb", "16c", 0, 0, 0], ["Os", "16d", 0.5, 0.5, 0.5], ["O", "48f", 0.4308, 0.125, 0.125]], "relaxed_in": "r²SCAN", "starting_structure": "a calculated one from the Materials Project"}, "values": {"replaces": "Os", "heat_of_solution_from_its_element_eV": -4.81, "chemical_potential_of_the_replaced_atom_for_that_heat_from_its_element_eV": 0.0, "heat_of_solution_at_saturation_eV": 0.65, "change_of_volume_Å3_per_solute_atom": -1.1, "solute_moment_μB": 1.0}, "ground_state": {"method": "r²SCAN", "program": "dft", "energy_above_hull_meV_per_atom": 71, "magnetic_order": "antiferromagnetic"}, "notes_on_the_results": {"notes": ["Its heat of solution on Os is −4.81 eV, counted from bcc V (space group Im-3m), so dissolving it gives off heat. By these energies the host lies above a mixture of other phases, and so can't grow in equilibrium. The conditions that those would set stand in for its growth, with a chemical potential, counted from the element at 0 K, of 0.00 eV for Os. The heat would be −0.75 eV on Pb, 3.20 eV on O, 3.30 eV on O and 3.37 eV on O. At saturation the heat on Os is 0.65 eV, with chemical potentials, counted from the elements at 0 K, of −5.46 eV for V and 0.00 eV for Os, in equilibrium with elemental Os, solid Pb₁₄Os₁₀O₃₉ (structure by analogy), solid Pb₃Os₃O₁₀ (structure by analogy) and solid Pb₄V₂O₉. That heat depends on how stable solid Pb₁₄Os₁₀O₃₉ and solid Pb₃Os₃O₁₀ really are, for which only a predicted structure was used. The higher the heat at saturation, the less dissolves. The host lies 71 meV per atom above its competing phases of other formulas, and is taken as level with them for the chemical potentials, which is a convention: setting them by the host and some of those phases could move a heat by many times that much.", "With the V on Os, relaxing moves the nearest atoms: 6 O by 0.01 Å inwards on average. The V ends 0.06 Å off the site, and as nearest neighbours has 6 O at 1.85 to 2.04 Å. By the cell's stress and the host's bulk modulus, each atom of V would shrink the crystal by 1.1 Å³, or 8% of a mean atom's volume. The V has a moment of 0.96 μB. A real solute's may fluctuate or be screened, which this calculation can't show, and its size and heat depend on it. The cell has a net moment of 0.11 μB, against the solute's.", "On Pb the V would change the volume by −8.8 Å³, has a moment of 2.05 μB, and has 6 O at 2.11 to 2.72 Å. On O it would change the volume by +6.2 Å³, ends 1.24 Å off the site, has a moment of 0.11 μB, and has 2 O at 2.00 Å and 2 Os at 2.17 to 2.37 Å. On O it would change the volume by +6.0 Å³, ends 1.22 Å off the site, has a moment of 0.60 μB, and has 2 O at 2.01 Å and 2 Os at 2.19 to 2.39 Å.", "With the V on O, a check fails. Of the 44 atoms over 5.2 Å away, it moves 1 by more than the 0.5 Å that is allowed. The largest such move is Pb's 0.61 Å, so the supercell may be too small for it, or the crystal unstable. That bears only on a much dearer site's figure.", "No site between the atoms was calculated. Each cell was relaxed again after the V had been pushed 0.3 Å off its place, so that no symmetry could hold it. That lowered the cell's energy by 0.77 eV for the lone V on O, and the results above are for that form. A lower form may still have been missed. Zero-point motion and the entropy of vibrations are left out.", "The remaining notes are on the crystal's structure and ground state.", "In its magnetic order, a distortion shifts atoms by up to 0.06 Å, which is averaged out in the structure that is given."]}, "run_times": {"this_property": ["Choice of a supercell: 3 s on 16 vCPUs (Intel Xeon).", "r²SCAN single point, 21 runs (spin-polarised): from 40 s (40 atoms, 256 k-points) to 20 min (80 atoms, 128 k-points) on 16 vCPUs, summing to 2.3 h.", "r²SCAN relaxation in a fixed cell, 17 runs (80 atoms, 3×3×3 k-mesh, spin-polarised): from 3.9 min (5 steps) to 28 min (21 steps) on 16 vCPUs (Intel Xeon), summing to 2.9 h.", "Together these used 83 vCPU-hours.", "Its runs, timed or not, include those on the perfect crystal, but not any shared ones behind its elements' energies and its competing phases."]}}